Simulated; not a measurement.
{"formula": "La3SnN", "space_group": "Pm-3m", "property": "optical response and colour of a metal", "method": {"name": "r²SCAN+rVV10", "program": "dft", "known_error": "In our tests on 21 metals, its reflectance near 633 nm missed the measured one by 4 percentage points in the median, but by 19 to 28 in copper, TiN and AuAl₂, and in an earlier test by 38 in VN."}, "notes": ["The spectrum is that of independent particles, without local fields or spin–orbit coupling. The free electrons' damping isn't calculated, but taken as 0.1 eV. The transitions between bands are smeared by 0.1 eV, and their lifetimes, which would smooth peaks and dips, are left out.", "A reflectance is a flat surface's at normal incidence, and the colour is that of its mirror reflection in daylight. They and ε are means over polarisations. The film is free-standing and has that mean ε, and the sunlight is AM1.5G. The sphere is far smaller than the wavelength, and a value for a range is a mean over photon energy. The dip is the lowest clear local minimum from 390 to 750 nm, and its place is only rough.", "r²SCAN+rVV10 misplaces the f levels of La, so the transitions from or to them are unreliable.", "The lowest plasmon is taken as the first energy at which ε₁ rises through zero with an ε₂ under 2, or under 5 if that zero is sharp. The strongest peak of energy loss can lie far higher. Over 8 eV ε₁ often grazes zero, so the plasmon can be many eV wide, and another zero could have counted. Its energy hasn't been tested against measurement."], "structure": {"cell": {"a": 5.089}, "sites": [["La", "3c", 0, 0.5, 0.5], ["Sn", "1a", 0, 0, 0], ["N", "1b", 0.5, 0.5, 0.5]], "relaxed_in": "r²SCAN+rVV10", "starting_structure": "a calculated one from the Materials Project"}, "values": {"unscreened_plasma_energy_of_free_electrons_eV": 4.14, "lowest_plasmon_eV": 11.08, "interband_onset_eV": null, "reflectance_percent": {"450 nm": 43, "550 nm": 44, "633 nm": 43, "650 nm": 43}, "permittivity_at_633_nm": {"ε1": 4.2, "ε2": 14}, "dip_in_reflectance": {"wavelength_nm": 420, "reflectance_percent": 40}, "interband_ε2": {"0.5 eV": 11, "0.75 eV": 23, "1 eV": 22, "1.25 eV": 18, "1.5 eV": 8.4, "2 eV": 13, "3 eV": 11, "5 eV": 8.2}, "colour_CIELAB": {"L*": 72, "a*": -3, "b*": 1, "C*": 3}, "sunlight_absorbed_by_an_opaque_piece_percent": 51, "daylight_through_a_10_nm_film_percent": 32, "absorption_of_a_small_sphere_in_water_um2_per_um3": {"400 to 700 nm": 17, "700 to 1350 nm": 9.3}, "mean_interband_ε2_from_800_to_2500_nm": 18}, "ground_state": {"method": "r²SCAN+rVV10", "program": "dft", "energy_above_hull_meV_per_atom": 0, "magnetic_order": "none"}, "notes_on_the_results": {"notes": ["The mean ε₁ first rises through zero at 1.52 eV, but with an ε₂ of 8.7 that is too damped to count as a plasmon. The lowest zero that is sharp, or has little loss, is the plasmon at 11.08 eV.", "Up to 8 eV, the mean ε₂ of the transitions between bands has local peaks of 23 at 1.0 eV, 15 at 2.3 eV and 10 at 5.2 eV. It is already over 1 at 0.3 eV, the lowest energy that is looked at, so no onset is given. A clear window, in which it stays under 1 just above the plasmon, is looked for only where the plasmon lies under 5 eV.", "Between 0.5 and 5 eV, a small sphere of it in water absorbs with its most prominent peak at 4.68 eV, where its cross-section for each volume is 57 μm² per μm³ and ε is 0.00 + 7.1i. The sphere's plasmon needs ε₁ near −3.5 and a small ε₂."]}, "run_times": {"this_property": ["r²SCAN+rVV10 single point with independent-particle optics (5 atoms, 500 k-points, 73 empty bands, k·p interpolation between the k-points): 1.7 min on 4 vCPUs (AMD EPYC)."]}}